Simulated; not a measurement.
{"series": "GaN with 6 Mg on cation sites and 6 X on cation sites, in a cell of 48 formula units, stress-free", "what_changes": "the element X", "about": "These values are gathered from the members' own records, and the series may have further members that aren't given here. A pair of members is compared in the methods that have both. The methods disagree on it if two put it in opposite orders, each by more than any stated margin, and it's otherwise too close to tell if one is within that margin. Signs are counted likewise. A percentage is null where the mean size is within the margin. Agreement between methods doesn't show that they're right.", "quantities": [{"quantity": "the rock salt phase's energy over the wurtzite phase's, in meV per formula unit", "methods_and_checks": ["DFT, from structures that the learned potential PET-MAD proposed. Each semilocal functional has its own relaxations, and any other method is a single point on those of r²SCAN+rVV10. Rock salt's cations are always quasi-random. The nearest checks against measurements follow, for r²SCAN+rVV10. The dopant's share past which rock salt is lower than wurtzite, against where it first appears in films: 33% off on 4 values (mark 25%). This missed our marks. It's 49% against 35 to 40% in AlScN, 37% against 58% in ZnMgO, and 19% against 30% in AlCrN."], "members": [{"member": "Ti", "r²SCAN+rVV10": 529.8, "r²SCAN": 584.4, "PBEsol": 502.5, "LDA": 502.0, "HSE06": 592.7}, {"member": "Zr", "r²SCAN+rVV10": 498.9, "r²SCAN": 553.0, "PBEsol": 467.9, "LDA": 469.8, "HSE06": 554.3}, {"member": "Hf", "r²SCAN+rVV10": 494.5, "r²SCAN": 549.8, "PBEsol": 468.4, "LDA": 471.8, "HSE06": 550.6}, {"member": "Si", "r²SCAN+rVV10": 718.0, "r²SCAN": 769.1, "PBEsol": 664.2, "LDA": 673.6, "HSE06": 765.8}, {"member": "Ge", "r²SCAN+rVV10": 701.6, "r²SCAN": 755.4, "PBEsol": 662.7, "LDA": 672.2, "HSE06": 764.7}, {"member": "Sn", "r²SCAN+rVV10": 623.0, "r²SCAN": 677.5, "PBEsol": 600.9, "LDA": 609.7, "HSE06": 690.2}], "agreement": {"margin": 2.0, "all methods": {"on_each_member's_sign": {"agree": 6, "disagree": 0}, "on_each_pair's_order": {"agree": 13, "disagree": 0, "too_close_to_tell": 2}}, "r²SCAN against r²SCAN+rVV10": {"on_each_member's_sign": {"agree": 6, "disagree": 0}, "on_each_pair's_order": {"agree": 15, "disagree": 0}, "mean_difference": 53.9, "mean_absolute_difference_as_percent_of_the_mean_size": 9.1, "mean_absolute_difference_in_changes_between_members_as_percent_of_their_mean_size": 1.3}, "PBEsol against r²SCAN+rVV10": {"on_each_member's_sign": {"agree": 6, "disagree": 0}, "on_each_pair's_order": {"agree": 13, "disagree": 0, "too_close_to_tell": 2}, "mean_difference": -33.2, "mean_absolute_difference_as_percent_of_the_mean_size": 5.6, "mean_absolute_difference_in_changes_between_members_as_percent_of_their_mean_size": 11.0}, "LDA against r²SCAN+rVV10": {"on_each_member's_sign": {"agree": 6, "disagree": 0}, "on_each_pair's_order": {"agree": 13, "disagree": 0, "too_close_to_tell": 2}, "mean_difference": -27.8, "mean_absolute_difference_as_percent_of_the_mean_size": 4.7, "mean_absolute_difference_in_changes_between_members_as_percent_of_their_mean_size": 9.7}, "HSE06 against r²SCAN+rVV10": {"on_each_member's_sign": {"agree": 6, "disagree": 0}, "on_each_pair's_order": {"agree": 14, "disagree": 0, "too_close_to_tell": 1}, "mean_difference": 58.8, "mean_absolute_difference_as_percent_of_the_mean_size": 9.9, "mean_absolute_difference_in_changes_between_members_as_percent_of_their_mean_size": 7.0}}}, {"quantity": "the wurtzite phase's gap, in eV", "methods_and_checks": ["DFT, from structures that the learned potential PET-MAD proposed. Each semilocal functional has its own relaxations, and any other method is a single point on those of r²SCAN+rVV10. The gap counts a defect's level. The nearest checks against measurements follow. The HSE06 gap, against AlScN, AlBN, AlYN and ZnMgO films: 12% off on 13 values (mark 10%); the changes are 39% off; 7 of 8 go the right way. This missed our marks."], "members": [{"member": "Ti", "r²SCAN+rVV10": 1.81, "r²SCAN": 1.82, "PBEsol": 1.53, "LDA": 1.48, "HSE06": 2.69}, {"member": "Zr", "r²SCAN+rVV10": 2.06, "r²SCAN": 2.07, "PBEsol": 1.62, "LDA": 1.78, "HSE06": 2.88}, {"member": "Hf", "r²SCAN+rVV10": 2.03, "r²SCAN": 2.03, "PBEsol": 1.57, "LDA": 1.76, "HSE06": 2.86}, {"member": "Si", "r²SCAN+rVV10": 2.08, "r²SCAN": 2.08, "PBEsol": 1.59, "LDA": 1.8, "HSE06": 2.98}, {"member": "Ge", "r²SCAN+rVV10": 1.69, "r²SCAN": 1.69, "PBEsol": 1.22, "LDA": 1.42, "HSE06": 2.59}, {"member": "Sn", "r²SCAN+rVV10": 1.25, "r²SCAN": 1.25, "PBEsol": 0.83, "LDA": 0.97, "HSE06": 2.09}], "agreement": {"margin": 0.03, "all methods": {"on_each_member's_sign": {"agree": 6, "disagree": 0}, "on_each_pair's_order": {"agree": 12, "disagree": 0, "too_close_to_tell": 3}}, "r²SCAN against r²SCAN+rVV10": {"on_each_member's_sign": {"agree": 6, "disagree": 0}, "on_each_pair's_order": {"agree": 13, "disagree": 0, "too_close_to_tell": 2}, "mean_difference": 0.00333, "mean_absolute_difference_as_percent_of_the_mean_size": 0.2, "mean_absolute_difference_in_changes_between_members_as_percent_of_their_mean_size": 1.5}, "PBEsol against r²SCAN+rVV10": {"on_each_member's_sign": {"agree": 6, "disagree": 0}, "on_each_pair's_order": {"agree": 12, "disagree": 0, "too_close_to_tell": 3}, "mean_difference": -0.427, "mean_absolute_difference_as_percent_of_the_mean_size": 23.4, "mean_absolute_difference_in_changes_between_members_as_percent_of_their_mean_size": 22.3}, "LDA against r²SCAN+rVV10": {"on_each_member's_sign": {"agree": 6, "disagree": 0}, "on_each_pair's_order": {"agree": 13, "disagree": 0, "too_close_to_tell": 2}, "mean_difference": -0.285, "mean_absolute_difference_as_percent_of_the_mean_size": 15.7, "mean_absolute_difference_in_changes_between_members_as_percent_of_their_mean_size": 6.0}, "HSE06 against r²SCAN+rVV10": {"on_each_member's_sign": {"agree": 6, "disagree": 0}, "on_each_pair's_order": {"agree": 13, "disagree": 0, "too_close_to_tell": 2}, "mean_difference": 0.862, "mean_absolute_difference_as_percent_of_the_mean_size": 47.3, "mean_absolute_difference_in_changes_between_members_as_percent_of_their_mean_size": 11.9}}}, {"quantity": "the barrier to uniform reversal by the layered hexagonal structure, in meV per formula unit", "methods_and_checks": ["DFT, from structures that the learned potential PET-MAD proposed. Each semilocal functional has its own relaxations, and any other method is a single point on those of r²SCAN+rVV10. A barrier is its top over the starting state, so it leaves out the larger climb from any lower structure on the way. Barriers have no measured values. The nearest checks against measurements follow, for r²SCAN+rVV10. The steepest slope of a uniform reversal's energy against its polarisation, in stress-free cells, against alloy films' coercive fields: 4.0 times as large on 9 values (mark 50%). This missed our marks. In clamped AlScN it's 6 times. Films switch by nuclei and moving walls. That slope's relative changes, against those of coercive fields: the changes are 39% off; 12 of 14 go the right way. This met our marks."], "members": [{"member": "Ti", "r²SCAN+rVV10": 292.2, "r²SCAN": 302.2, "PBEsol": 274.2, "LDA": 279.7, "HSE06": 300.7}, {"member": "Zr", "r²SCAN+rVV10": 274.8, "r²SCAN": 283.5, "PBEsol": 256.0, "LDA": 263.1, "HSE06": 278.0}, {"member": "Hf", "r²SCAN+rVV10": 276.5, "r²SCAN": 285.8, "PBEsol": 259.7, "LDA": 266.8, "HSE06": 280.5}, {"member": "Si", "r²SCAN+rVV10": 424.4, "r²SCAN": 432.4, "PBEsol": 395.9, "LDA": 408.1, "HSE06": 427.6}, {"member": "Ge", "r²SCAN+rVV10": 414.3, "r²SCAN": 422.6, "PBEsol": 391.0, "LDA": 403.8, "HSE06": 419.5}, {"member": "Sn", "r²SCAN+rVV10": 366.6, "r²SCAN": 374.6, "PBEsol": 350.9, "LDA": 362.7, "HSE06": 372.6}], "agreement": {"margin": 2.0, "all methods": {"on_each_member's_sign": {"agree": 6, "disagree": 0}, "on_each_pair's_order": {"agree": 14, "disagree": 0, "too_close_to_tell": 1}}, "r²SCAN against r²SCAN+rVV10": {"on_each_member's_sign": {"agree": 6, "disagree": 0}, "on_each_pair's_order": {"agree": 14, "disagree": 0, "too_close_to_tell": 1}, "mean_difference": 8.72, "mean_absolute_difference_as_percent_of_the_mean_size": 2.6, "mean_absolute_difference_in_changes_between_members_as_percent_of_their_mean_size": 1.2}, "PBEsol against r²SCAN+rVV10": {"on_each_member's_sign": {"agree": 6, "disagree": 0}, "on_each_pair's_order": {"agree": 14, "disagree": 0, "too_close_to_tell": 1}, "mean_difference": -20.2, "mean_absolute_difference_as_percent_of_the_mean_size": 5.9, "mean_absolute_difference_in_changes_between_members_as_percent_of_their_mean_size": 6.8}, "LDA against r²SCAN+rVV10": {"on_each_member's_sign": {"agree": 6, "disagree": 0}, "on_each_pair's_order": {"agree": 14, "disagree": 0, "too_close_to_tell": 1}, "mean_difference": -10.8, "mean_absolute_difference_as_percent_of_the_mean_size": 3.2, "mean_absolute_difference_in_changes_between_members_as_percent_of_their_mean_size": 5.8}, "HSE06 against r²SCAN+rVV10": {"on_each_member's_sign": {"agree": 6, "disagree": 0}, "on_each_pair's_order": {"agree": 14, "disagree": 0, "too_close_to_tell": 1}, "mean_difference": 5.02, "mean_absolute_difference_as_percent_of_the_mean_size": 1.5, "mean_absolute_difference_in_changes_between_members_as_percent_of_their_mean_size": 2.9}}}, {"quantity": "the barrier on the lowest free path found, in meV per formula unit", "methods_and_checks": ["DFT, from structures that the learned potential PET-MAD proposed. Each semilocal functional has its own relaxations, and any other method is a single point on those of r²SCAN+rVV10. A barrier is its top over the starting state, so it leaves out the larger climb from any lower structure on the way. On a free path the rows of atoms needn't reverse in step, so its barrier depends on the cell's size. The main method is r²SCAN+rVV10. The other methods have only the saddle that is highest in the main one. Barriers have no measured values. The nearest checks against measurements follow, for r²SCAN+rVV10. The steepest slope of a uniform reversal's energy against its polarisation, in stress-free cells, against alloy films' coercive fields: 4.0 times as large on 9 values (mark 50%). This missed our marks. In clamped AlScN it's 6 times. Films switch by nuclei and moving walls. That slope's relative changes, against those of coercive fields: the changes are 39% off; 12 of 14 go the right way. This met our marks."], "members": [{"member": "Ti", "r²SCAN+rVV10": 86.8, "r²SCAN": 81.7, "PBEsol": 80.2, "LDA": 85.8, "HSE06": 78.4}, {"member": "Zr", "r²SCAN+rVV10": 87.7, "r²SCAN": 83.4, "PBEsol": 82.1, "LDA": 86.8, "HSE06": 80.7}, {"member": "Hf", "r²SCAN+rVV10": 89.1, "r²SCAN": 84.7, "PBEsol": 83.3, "LDA": 88.2, "HSE06": 81.6}, {"member": "Si", "r²SCAN+rVV10": 97.7, "r²SCAN": 92.1, "PBEsol": 91.9, "LDA": 98.7, "HSE06": 89.0}, {"member": "Ge", "r²SCAN+rVV10": 104.9, "r²SCAN": 99.5, "PBEsol": 98.0, "LDA": 104.6, "HSE06": 96.1}, {"member": "Sn", "r²SCAN+rVV10": 100.0, "r²SCAN": 94.5, "PBEsol": 93.7, "LDA": 100.0, "HSE06": 91.5}], "agreement": {"margin": 2.0, "all methods": {"on_each_member's_sign": {"agree": 6, "disagree": 0}, "on_each_pair's_order": {"agree": 12, "disagree": 0, "too_close_to_tell": 3}}, "r²SCAN against r²SCAN+rVV10": {"on_each_member's_sign": {"agree": 6, "disagree": 0}, "on_each_pair's_order": {"agree": 13, "disagree": 0, "too_close_to_tell": 2}, "mean_difference": -5.05, "mean_absolute_difference_as_percent_of_the_mean_size": 5.4, "mean_absolute_difference_in_changes_between_members_as_percent_of_their_mean_size": 7.4}, "PBEsol against r²SCAN+rVV10": {"on_each_member's_sign": {"agree": 6, "disagree": 0}, "on_each_pair's_order": {"agree": 12, "disagree": 0, "too_close_to_tell": 3}, "mean_difference": -6.17, "mean_absolute_difference_as_percent_of_the_mean_size": 6.5, "mean_absolute_difference_in_changes_between_members_as_percent_of_their_mean_size": 6.9}, "LDA against r²SCAN+rVV10": {"on_each_member's_sign": {"agree": 6, "disagree": 0}, "on_each_pair's_order": {"agree": 12, "disagree": 0, "too_close_to_tell": 3}, "mean_difference": -0.35, "mean_absolute_difference_as_percent_of_the_mean_size": 0.7, "mean_absolute_difference_in_changes_between_members_as_percent_of_their_mean_size": 9.8}, "HSE06 against r²SCAN+rVV10": {"on_each_member's_sign": {"agree": 6, "disagree": 0}, "on_each_pair's_order": {"agree": 13, "disagree": 0, "too_close_to_tell": 2}, "mean_difference": -8.15, "mean_absolute_difference_as_percent_of_the_mean_size": 8.6, "mean_absolute_difference_in_changes_between_members_as_percent_of_their_mean_size": 9.3}}}, {"quantity": "the polarisation that reverses by the layered hexagonal structure, in μC/cm²", "methods_and_checks": ["DFT, from structures that the learned potential PET-MAD proposed. Each semilocal functional has its own relaxations, and any other method is a single point on those of r²SCAN+rVV10. The nearest checks against measurements follow, for r²SCAN+rVV10. The polarisation, against the remanent one of AlScN, AlBN, AlYN, AlGdN, GaScN and ZnMgO films: 7% off on 15 values (mark 10%); the changes are 37% off; 6 of 6 go the right way. This met our marks."], "members": [{"member": "Ti", "r²SCAN+rVV10": 129.0, "r²SCAN": 128.6, "PBEsol": 128.7, "LDA": 131.2}, {"member": "Zr", "r²SCAN+rVV10": 121.9, "r²SCAN": 121.7, "PBEsol": 121.7, "LDA": 123.7}, {"member": "Hf", "r²SCAN+rVV10": 123.2, "r²SCAN": 123.0, "PBEsol": 123.1, "LDA": 125.3}, {"member": "Si", "r²SCAN+rVV10": 134.7, "r²SCAN": 134.1, "PBEsol": 134.3, "LDA": 137.0}, {"member": "Ge", "r²SCAN+rVV10": 132.6, "r²SCAN": 132.0, "PBEsol": 132.1, "LDA": 134.8}, {"member": "Sn", "r²SCAN+rVV10": 127.6, "r²SCAN": 127.0, "PBEsol": 127.2, "LDA": 129.8}], "agreement": {"margin": 0.3, "all methods": {"on_each_member's_sign": {"agree": 6, "disagree": 0}, "on_each_pair's_order": {"agree": 15, "disagree": 0}}, "r²SCAN against r²SCAN+rVV10": {"on_each_member's_sign": {"agree": 6, "disagree": 0}, "on_each_pair's_order": {"agree": 15, "disagree": 0}, "mean_difference": -0.433, "mean_absolute_difference_as_percent_of_the_mean_size": 0.3, "mean_absolute_difference_in_changes_between_members_as_percent_of_their_mean_size": 3.6}, "PBEsol against r²SCAN+rVV10": {"on_each_member's_sign": {"agree": 6, "disagree": 0}, "on_each_pair's_order": {"agree": 15, "disagree": 0}, "mean_difference": -0.317, "mean_absolute_difference_as_percent_of_the_mean_size": 0.2, "mean_absolute_difference_in_changes_between_members_as_percent_of_their_mean_size": 2.9}, "LDA against r²SCAN+rVV10": {"on_each_member's_sign": {"agree": 6, "disagree": 0}, "on_each_pair's_order": {"agree": 15, "disagree": 0}, "mean_difference": 2.13, "mean_absolute_difference_as_percent_of_the_mean_size": 1.7, "mean_absolute_difference_in_changes_between_members_as_percent_of_their_mean_size": 3.0}}}]}